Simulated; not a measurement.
{"formula": "NbMnNi", "space_group": "Imma", "property": "Bader charges", "method": {"name": "r²SCAN, with Bader's analysis of the density", "program": "our DFT code", "known_error": "In our tests on over 100 crystals, our DFT code's and VASP's mean charges of an element differed by 0.01 e in the median, and by about 0.3 e at most, in perchlorates, where our DFT code's match a calculation with all the electrons."}, "notes": ["A Bader charge is not an oxidation state: in a salt it's usually smaller, and in an alloy it also counts how the atoms share the space.", "Our own script averages the atoms' charges, and gives any maximum of the density on a bond between two like atoms of a non-metal or metalloid to those atoms.", "Electrons between the atoms, as in an electride, count as an atom's unless the density has a maximum there.", "The remaining notes are on the crystal's structure and ground state.", "r²SCAN can give a metal moments that are too large, or that the real one lacks, and can choose the wrong order."], "caution": "The crystal's structure or ground state is in some doubt; see the notes after the results.", "values": {"mean_charges_e": {"Nb": 0.78, "Mn": -0.01, "Ni": -0.77}, "mean_basin_volumes_Å3": {"Nb": 15.3, "Mn": 12.3, "Ni": 13.4}}, "structure": {"cell": {"a": 4.891, "b": 4.922, "c": 6.816}, "sites": [["Nb", "4e", 0, 0.25, 0.6258], ["Mn", "4c", 0.25, 0.25, 0.25], ["Ni", "4a", 0, 0, 0]], "relaxed_in": "r²SCAN", "starting_structure": "a calculated one from the Alexandria database"}, "ground_state": {"method": "r²SCAN", "program": "our DFT code", "energy_above_hull_meV_per_atom": 52, "magnetic_order": "antiferromagnetic"}, "notes_on_the_results": {"notes": ["The remaining notes are on the crystal's structure and ground state.", "In its magnetic order, a distortion shifts atoms by up to 0.04 Å, which is averaged out in the structure that is given."]}, "run_times": {"this_property": ["Our DFT code, r²SCAN single point with Bader charges (24 atoms, 250 k-points, spin-polarised): 2.2 min on 16 vCPUs (Intel Xeon)."]}}